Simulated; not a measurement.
{"formula": "GaTeSe2", "space_group": "P1", "property": "electric field gradients and quadrupole couplings", "method": {"name": "r²SCAN+rVV10", "program": "dft", "known_error": "In our tests on 74 crystals, 83 quadrupole couplings of various elements lay typically 10% from the measured ones, and within 25% four times in five, though small ones can be far off."}, "notes": ["The gradients are for atoms at rest. Vzz is the tensor's principal value of largest size. A coupling is the size of eQVzz/h, for the isotope's tabulated quadrupole moment Q (Stone, IAEA, INDC(NDS)-0833, 2021). A site's number counts its element's sites in the structure's order.", "Spin–orbit coupling is left out, which can move the gradients at and beside Te. In our tests it moved some heavy elements' by next to nothing, and Bi's in Bi₂Se₃ by over half.", "The remaining notes are on the crystal's structure and ground state.", "Without spin–orbit coupling, a narrow gap in r²SCAN+rVV10 of a compound of Sb, Te, Hg or Tl can be too wide as well as too narrow."], "caution": "Some of these results are doubtful; see the notes after them.", "structure": {"cell": {"a": 6.495, "b": 6.605, "c": 6.976, "alpha": 67.19, "beta": 74.58, "gamma": 60.29}, "sites": [["Ga", "1a", 0, 0, 0], ["Ga", "1a", 0.359, 0.3657, -0.006], ["Te", "1a", 0.1761, 0.3627, 0.5612], ["Te", "1a", 0.363, 0.6679, 0.5869], ["Se", "1a", -0.0013, 0.6012, 0.1752], ["Se", "1a", 0.3794, 0.0084, 0.9531], ["Se", "1a", 0.6854, 0.3007, 0.1341], ["Se", "1a", 0.9652, 0.032, 0.641]], "relaxed_in": "r²SCAN+rVV10", "starting_structure": "a calculated one from the Alexandria database"}, "values": {"sites": {"Ga1": {"Vzz_1e21_V_per_m2": -5.41, "asymmetry": 0.86, "Vzz_axis": "towards a neighbouring Se", "isotope": "69Ga", "quadrupole_coupling_size_MHz": 22.4, "highest_NQR_line_MHz": 12.5}, "Ga2": {"Vzz_1e21_V_per_m2": 5.91, "asymmetry": 0.73, "Vzz_axis": "at 81° to its shortest bond (to Se)", "isotope": "69Ga", "quadrupole_coupling_size_MHz": 24.5, "highest_NQR_line_MHz": 13.3}, "Te1": {"Vzz_1e21_V_per_m2": -113, "asymmetry": 0.11}, "Te2": {"Vzz_1e21_V_per_m2": 59.8, "asymmetry": 0.4}, "Se1": {"Vzz_1e21_V_per_m2": -14.8, "asymmetry": 0.61}, "Se2": {"Vzz_1e21_V_per_m2": 14.9, "asymmetry": 0.88}, "Se3": {"Vzz_1e21_V_per_m2": -32.5, "asymmetry": 0.35}, "Se4": {"Vzz_1e21_V_per_m2": 37.3, "asymmetry": 0.21}}}, "ground_state": {"method": "r²SCAN+rVV10", "program": "dft", "energy_above_hull_meV_per_atom": 99, "magnetic_order": "none"}, "notes_on_the_results": {"notes": ["By Löwdin's projections, Ga1's p orbital along the axis of Vzz holds 0.60 electrons, and the two across it 0.57 each on average; Ga2's p orbital along the axis of Vzz holds 0.58 electrons, and the two across it 0.59 each on average. These counts move charge from anions to cations, so they compare only between sites with like neighbours, and to about 0.03 electron. In our tests an imbalance of under 0.2 electron followed the gradient poorly.", "Where the asymmetry is near 1, Vzz's sign and axis say little."]}, "run_times": {"this_property": ["r²SCAN+rVV10 single point with electric field gradients (8 atoms, 180 k-points): 24 s on 16 vCPUs (Intel Xeon).", "r²SCAN+rVV10 single point (8 atoms, 180 k-points): 18 s on 16 vCPUs (AMD EPYC).", "Together these used 11 vCPU-minutes."]}}